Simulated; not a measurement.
{"formula": "ScPd2Ga", "space_group": "Fm-3m", "property": "dilute substitutional solute", "of": {"solute": "Al"}, "method": {"name": "r²SCAN supercell, relaxed in a fixed cell and corrected for its strain", "program": "dft", "known_error": "In pure non-magnetic metals, plain r²SCAN missed 22 measured heats of solution by 0.13 eV on average and up to 0.5, 32 changes of volume by 0.6 Å³ and up to 3.8, with transition metals' the worst, and 18 bindings with a vacancy by 0.07 eV and up to 0.2, and all three heats at saturation were 0.3 to 0.7 eV too high; no compound was checked."}, "notes": ["One atom of Al took the place of one of Ga or Sc or Pd in a supercell of 64 atoms that repeats every 11.0 Å, and the atoms were relaxed in the fixed cell. Each of three unlike sites was calculated."], "caution": "The crystal's structure or ground state is in some doubt; see the notes after the results.", "structure": {"cell": {"a": 6.336}, "sites": [["Sc", "4a", 0, 0, 0], ["Pd", "8c", 0.25, 0.25, 0.25], ["Ga", "4b", 0.5, 0.5, 0.5]], "relaxed_in": "r²SCAN", "starting_structure": "a measured one from the Crystallography Open Database"}, "values": {"replaces": "Ga", "heat_of_solution_from_its_element_eV": -1.14, "chemical_potential_of_the_replaced_atom_for_that_heat_from_its_element_eV": -0.79, "heat_of_solution_at_saturation_eV": -0.01, "change_of_volume_Å3_per_solute_atom": 0.3}, "ground_state": {"method": "r²SCAN", "program": "dft", "energy_above_hull_meV_per_atom": 0, "magnetic_order": "none"}, "notes_on_the_results": {"notes": ["Its heat of solution on Ga is −1.14 eV, counted from fcc Al (space group Fm-3m), so dissolving it gives off heat. That is for the growth of the host that favours the solute most, with a chemical potential, counted from the element at 0 K, of −0.79 eV for Ga, in equilibrium with solid Sc₂Pd₅Ga from Alexandria and solid ScPdGa from the Materials Project. The heat would be −1.04 eV on Sc and 0.22 eV on Pd, in the growth that favours each. So those differences needn't be site preferences. The Al prefers the site of Ga to that of Sc by 0.45 eV where the host is grown poorest in Ga, and the site of Sc to that of Ga by 0.01 eV where it is poorest in Sc or Pd. At saturation the heat on Ga is −0.01 eV, with chemical potentials, counted from the elements at 0 K, of −1.12 eV for Al and −0.78 eV for Ga, in equilibrium with solid ScPdGa from the Materials Project, solid ScPd₅Al₂ (structure by analogy) and solid Sc₂Pd₅Al from Alexandria. That heat depends on how stable solid ScPd₅Al₂ and solid Sc₂Pd₅Al really are, for which only a predicted structure was used. With little or no cost even then, it may dissolve far beyond the dilute limit, or form a compound that isn't listed.", "With the Al on Ga, relaxing moves the nearest atoms: 8 Pd by 0.04 Å inwards on average; 6 Sc by 0.05 Å outwards. The Al ends 0.02 Å off the site, and as nearest neighbours has 8 Pd at 2.70 Å and 6 Sc at 3.20 to 3.23 Å. By the cell's stress and the host's bulk modulus, each atom of Al would swell the crystal by 0.3 Å³, or 2% of a mean atom's volume. One Sc lies 7.1 Å away, about as far as the supercell reaches, yet its bond to one Ga, which is 6.3 Å from the defect, goes from 3.19 to 3.34 Å. So the distortion may be that of the defect and its copies together, and a lone one's may differ. The solute is set against the supercell relaxed without it, which lies 0.09 eV under the undistorted crystal. This state has no moments, and no run started with one on the solute.", "On Sc the Al would change the volume by −4.9 Å³, and has 8 Pd at 2.56 Å and 6 Ga at 3.24 to 3.34 Å. On Pd it would change the volume by +2.7 Å³, and has 4 Ga at 2.71 to 2.79 Å, 4 Sc at 2.85 to 2.92 Å and 6 Pd at 2.88 to 3.31 Å.", "No site between the atoms was calculated. Each cell was relaxed again after the Al had been pushed 0.3 Å off its place, so that no symmetry could hold it. That lowered the cell's energy by 0.09 eV for the lone Al on Ga, 0.18 eV for the lone Al on Sc and 0.11 eV for the lone Al on Pd, and the results above are for those forms. A lower form may still have been missed. Zero-point motion and the entropy of vibrations are left out.", "The remaining notes are on the crystal's structure and ground state.", "Learned potentials relaxed some other structures of this formula and put them higher, and DFT didn't calculate them, so one may still be lower."]}, "run_times": {"this_property": ["Choice of a supercell: 3 s on 16 vCPUs (AMD EPYC).", "r²SCAN single point, 3 runs (4 atoms, 3,456 k-points): 8 to 10 s each on 4 vCPUs (AMD EPYC), summing to 27 s.", "r²SCAN single point, 15 runs (64 atoms): from 24 s (3×3×3 k-mesh, spin-polarised) to 7.6 min (6×6×6 k-mesh) on 16 vCPUs (AMD EPYC), summing to 57 min.", "r²SCAN relaxation in a fixed cell, 12 runs (64 atoms, 3×3×3 k-mesh): from 19 s (3 steps) to 5.2 min (11 steps) on 16 vCPUs (AMD EPYC), summing to 27 min.", "Together these used 22 vCPU-hours.", "Its runs, timed or not, include those on the perfect crystal, but not any shared ones behind its elements' energies and its competing phases."]}}